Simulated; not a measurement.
{"formula": "Rb2Cr2GeSe6", "space_group": "C2/m", "property": "Bader charges", "method": {"name": "r²SCAN+rVV10, with Bader's analysis of the density", "program": "our DFT code", "known_error": "In our tests on over 100 crystals, our DFT code's and VASP's mean charges of an element differed by 0.01 e in the median, and by about 0.3 e at most, in perchlorates, where our DFT code's match a calculation with all the electrons."}, "notes": ["A Bader charge is not an oxidation state: in a salt it's usually smaller, and in an alloy it also counts how the atoms share the space.", "Our own script averages the atoms' charges, and gives any maximum of the density on a bond between two like atoms of a non-metal or metalloid to those atoms.", "The remaining notes are on the crystal's structure and ground state.", "Without a U, the gap in r²SCAN+rVV10 of a compound with moments on an open d shell can be several times too narrow.", "r²SCAN+rVV10 can choose the wrong magnetic order, or give one to a crystal that really has none."], "caution": "The crystal's structure or ground state is in some doubt; see the notes after the results.", "values": {"mean_charges_e": {"Rb": 0.8, "Cr": 1.28, "Ge": 1.08, "Se": -0.87}, "mean_basin_volumes_Å3": {"Rb": 28.2, "Cr": 10.7, "Ge": 13.1, "Se": 31.3}}, "structure": {"cell": {"a": 6.408, "b": 11.185, "c": 8.296, "beta": 105.34}, "sites": [["Rb", "4g", 0, 0.1666, 0], ["Cr", "4h", 0, 0.3321, 0.5], ["Ge", "2c", 0, 0, 0.5], ["Se", "4i", 0.279, 0, 0.3278], ["Se", "8j", 0.2277, 0.1662, 0.6738]], "relaxed_in": "r²SCAN+rVV10", "starting_structure": "a calculated one from the Alexandria database"}, "ground_state": {"method": "r²SCAN+rVV10", "program": "our DFT code", "energy_above_hull_meV_per_atom": 58, "magnetic_order": "antiferromagnetic"}, "notes_on_the_results": {"notes": ["The basins leave out 3% of the cell, where the density is under 0.001 electrons per bohr³.", "The remaining notes are on the crystal's structure and ground state.", "In its magnetic order, a distortion strains the crystal by up to 0.3% and shifts atoms by up to 0.01 Å, which is averaged out in the structure that is given."]}, "run_times": {"this_property": ["Our DFT code, r²SCAN+rVV10 single point with Bader charges (22 atoms, 72 k-points, spin-polarised): 96 s on 16 vCPUs (Intel Xeon)."]}}